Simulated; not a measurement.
{"material": "amorphous SiO₂/largely crystalline HfO₂ with an oxide layer of Dy, at 3.6×10¹⁴ cations/cm²", "family": "thinner and thicker dipole layers between amorphous silica and largely crystalline hafnia", "design": {"dopant": "Dy", "codopant": null, "share": 50, "cations": 4}, "added_cations_1e14_per_cm2": {"Dy": 3.63}, "method": "Learned potentials made this structure. NEP89 quenched the two films, and PET-MAD relaxed them, and then, with every mass set to 25 u, melted the middle of the stack at 5000 K, held it at 3200 K for 4.5 ps, cooled it to 1400 K in 9 ps and then to 100 K, and relaxed it. r²SCAN in our DFT code at 500 eV (PAW, Γ point, dipole correction) then relaxed it for up to 12 steps, towards 0.12 eV/Å. Atoms tagged 0 stayed where the potentials put them, and those tagged 2 moved as one body. The undoped stacks' and crystalline oxides' values were calculated beforehand in our DFT code, with the same PAW files. A threshold shift is the vacuum step of a blank, which is the same stack with a layer of HfO₂, less this stack's. The learned potential is poor for open 4f shells, so it melted Y in place of Dy, and only the DFT relaxation tells the two apart. There Dy is trivalent, with its 4f electrons held in the core, so their levels are left out of the gap. The blank's layer has as many cations as this one. What HSE06 adds to the blank is taken from a blank with eight. No cell was tested for whether bonds still join the silica to the hafnia.", "check_against_measurements": "At this dose the method failed its check. With La, Al and Y, mean shifts from the blank were 0.165 V off, where predicting no shift gives 0.166, though the three came out in the measured order. From the stack with no layer, which wasn't the check's zero, they were 0.05 V off. The measured values were interpolated or scaled from other doses, and the other elements and quantities are unchecked at this one. Measured with Dy alone, in other stacks: about −0.25 V from a 1 nm cap, of which an unknown share reached the interface (Van Elshocht et al., Journal of Vacuum Science and Technology B 27, 209, 2009).", "limits": "There is no silicon channel, gate metal or fixed charge, and the layer was put at the interface by hand. The potentials have no explicit long-range electrostatics. PET-MAD's energies favour large dipoles more than r²SCAN's do, so it probably exaggerates differences between layers. The slab's free faces can set its gap. The melt's height is fixed by an assumed volume for each oxide, which the added thickness mostly repeats.", "note": "This is one small glass. Its step scatters from glass to glass by 0.6 to 1.2 V, depending on the layer, so only the mean of many is a prediction. A state's shares are as our DFT code divides it among the atoms, and another division would give other shares.", "caution": "Some of these results are doubtful; see the notes after them.", "zero_of_the_shifts": "The blank only adds HfO₂ to HfO₂, which should shift nothing, yet its vacuum step lies 0.21 ± 0.05 V from that of the stack with no layer, for an unknown cause. So the zero of these shifts is unsure by about that much, and those from the blank were mostly more negative than the measured ones. This layer's mean shift is negative from the blank and positive from the stack with no layer, so the calculation doesn't show which way it moves a threshold.", "threshold_shift_of_all_cells_V": {"mean": -0.096, "standard_error": 0.072, "cells": 127, "mean_from_the_stack_with_no_layer": 0.116}, "r2SCAN": {"vacuum_step_hafnia_less_silica_eV": -1.061, "slab_gap_eV": 4.117, "highest_filled_state_shares": {"Si": 0.0, "O": 0.96, "Hf": 0.04, "Dy": 0.0}, "lowest_empty_state_shares": {"Si": 0.01, "O": 0.49, "Hf": 0.4, "Dy": 0.1}, "threshold_shift_V": 0.394, "largest_force_left_eV_per_angstrom": 0.111, "dopants": {"Dy": {"effective_coordination_number": 4.74, "oxygen_bond_angstrom": 2.24, "share_of_its_oxygens_on_Si": 0.44, "share_of_its_oxygens_on_Hf": 0.83}}, "Si_O_Si_bridges": 42, "oxygens_on_one_Si": 12, "O_O_bonds": 0}, "structure_from_the_learned_potentials": {"cell_angstrom": [10.5, 10.5, 28.0], "elements": "Si O Si O O O O O O Si O O Si O O O Si O O O Si O O O Si O O O O O Si O Si Si Si Si Si Si O O O O O Si Si O O O Si O O Si O Si Si O O Si O Si O O O O Si O O O O O Si O O O O Hf O O O O Hf O O Hf O Hf Hf O O O O O Hf O Hf O Hf O Hf Hf Hf O Hf O Hf O Hf O Hf O O Hf O O Hf O Hf O O O O O O Hf Hf Hf Hf O O O O Hf O O O O O O O O O Hf O O Dy O O O Dy Dy O O O Dy", "tags": "1101011001111011100000001111101011110001110010010010100110011011100100011222211212221212111121121112121222112221121122111211122112222222111122121111111111", "positions_angstrom": [[7.109, 2.72, 14.308], [7.651, 1.548, 15.32], [9.562, 9.841, 6.481], [1.762, 10.289, 12.888], [8.583, 8.67, 5.873], [7.562, 2.098, 12.87], [0.349, 3.697, 12.088], [3.155, 3.699, 8.036], [9.185, 4.072, 5.776], [4.399, 7.163, 10.453], [3.935, 0.673, 9.218], [0.222, 1.257, 11.148], [7.405, 7.132, 9.529], [2.905, 9.26, 7.768], [4.145, 8.606, 9.824], [7.457, 3.065, 10.602], [3.161, 9.762, 9.274], [1.441, 1.63, 7.472], [7.373, 2.01, 5.955], [2.531, 6.176, 7.486], [7.741, 3.559, 6.407], [5.068, 5.57, 7.766], [2.299, 7.861, 5.545], [6.284, 1.317, 8.227], [5.213, 1.627, 9.435], [1.632, 2.95, 9.81], [10.234, 9.285, 11.655], [4.84, 3.125, 9.819], [7.854, 8.852, 12.836], [8.574, 0.166, 7.498], [8.249, 8.136, 14.253], [7.752, 3.458, 8.063], [6.999, 5.56, 15.474], [8.238, 3.986, 9.491], [7.355, 1.602, 11.343], [8.648, 9.254, 11.469], [7.122, 0.737, 6.97], [2.515, 6.272, 5.868], [0.587, 4.054, 7.491], [1.476, 6.104, 13.063], [5.802, 1.188, 11.001], [3.596, 5.868, 9.837], [2.121, 0.061, 5.567], [1.067, 1.28, 5.903], [3.093, 6.414, 13.077], [4.037, 5.784, 5.391], [10.129, 0.573, 5.568], [1.859, 9.898, 10.21], [3.575, 5.255, 8.32], [0.416, 9.106, 6.992], [5.988, 6.915, 10.297], [7.108, 8.424, 6.572], [2.872, 2.36, 12.668], [5.492, 5.781, 6.205], [1.964, 9.177, 6.442], [8.338, 8.094, 10.41], [7.616, 4.228, 14.706], [1.657, 3.068, 8.208], [7.347, 8.009, 8.131], [0.33, 2.818, 10.762], [5.252, 1.658, 16.544], [6.373, 9.893, 6.412], [5.414, 5.3, 15.827], [3.896, 7.281, 11.991], [0.965, 10.339, 11.506], [0.985, 2.749, 5.194], [1.237, 5.369, 5.32], [8.037, 5.609, 9.506], [6.233, 7.219, 5.939], [6.572, 4.59, 5.879], [0.334, 4.105, 5.891], [9.744, 7.581, 14.164], [0.618, 6.954, 19.148], [2.402, 8.134, 20.986], [0.639, 3.2, 22.801], [4.151, 7.02, 21.273], [5.896, 5.614, 20.787], [2.577, 9.235, 18.118], [4.281, 6.268, 18.847], [7.655, 0.394, 22.738], [6.22, 5.41, 18.654], [4.147, 3.204, 22.799], [0.645, 0.391, 22.744], [4.145, 1.769, 21.274], [0.742, 2.068, 14.626], [0.651, 7.017, 21.279], [9.391, 2.771, 18.701], [7.643, 3.203, 22.797], [7.725, 1.707, 19.113], [3.144, 7.087, 14.542], [0.326, 4.448, 18.177], [1.407, 8.79, 15.677], [9.393, 4.353, 22.374], [0.815, 4.779, 15.206], [5.839, 1.411, 18.504], [2.389, 0.357, 20.789], [9.301, 5.971, 18.397], [5.614, 3.577, 18.112], [6.29, 0.002, 15.768], [2.393, 4.352, 22.374], [2.336, 5.58, 18.584], [5.895, 2.885, 20.979], [0.879, 6.839, 14.992], [4.143, 5.644, 22.74], [0.641, 1.767, 21.272], [4.157, 8.452, 22.801], [1.203, 3.202, 16.453], [0.688, 1.86, 19.187], [5.896, 4.354, 22.368], [7.65, 8.453, 22.799], [5.901, 8.137, 20.978], [4.545, 3.525, 16.242], [2.899, 3.982, 17.534], [9.394, 5.613, 20.794], [2.199, 0.645, 18.583], [8.178, 0.265, 11.021], [9.404, 9.605, 22.37], [9.404, 8.135, 20.986], [6.173, 10.102, 17.64], [8.151, 4.319, 18.858], [2.928, 3.216, 15.137], [0.656, 8.45, 22.806], [4.544, 9.89, 15.072], [1.698, 3.879, 13.475], [0.729, 8.439, 17.607], [7.646, 1.769, 21.268], [5.904, 9.602, 22.369], [7.634, 6.87, 19.19], [7.198, 6.913, 14.587], [5.898, 0.36, 20.787], [7.642, 5.646, 22.746], [7.651, 7.02, 21.274], [4.148, 0.394, 22.743], [2.392, 2.881, 20.989], [9.399, 0.36, 20.783], [2.387, 5.609, 20.791], [2.118, 1.309, 16.736], [10.012, 7.019, 16.775], [3.961, 1.476, 19.143], [2.141, 6.719, 16.988], [0.645, 5.642, 22.751], [2.402, 9.602, 22.375], [9.804, 2.4, 16.818], [9.393, 2.887, 20.981], [3.578, 8.292, 16.27], [3.596, 4.873, 12.952], [9.73, 3.486, 9.775], [8.035, 9.378, 15.326], [9.844, 0.572, 15.673], [4.635, 3.224, 11.968], [10.379, 10.17, 17.595], [7.579, 5.767, 16.963], [5.487, 2.832, 14.222], [2.735, 0.933, 14.361]]}, "structure_after_r2SCAN": {"cell_angstrom": [10.5, 10.5, 28.0], "elements": "Si O Si O O O O O O Si O O Si O O O Si O O O Si O O O Si O O O O O Si O Si Si Si Si Si Si O O O O O Si Si O O O Si O O Si O Si Si O O Si O Si O O O O Si O O O O O Si O O O O Hf O O O O Hf O O Hf O Hf Hf O O O O O Hf O Hf O Hf O Hf Hf Hf O Hf O Hf O Hf O Hf O O Hf O O Hf O Hf O O O O O O Hf Hf Hf Hf O O O O Hf O O O O O O O O O Hf O O Dy O O O Dy Dy O O O Dy", "tags": "1101011001111011100000001111101011110001110010010010100110011011100100011222211212221212111121121112121222112221121122111211122112222222111122121111111111", "positions_angstrom": [[7.344, 2.746, 14.25], [7.876, 1.587, 15.276], [9.562, 9.841, 6.481], [1.815, 10.3, 12.901], [8.583, 8.67, 5.873], [7.787, 2.084, 12.822], [0.485, 3.702, 12.115], [3.155, 3.699, 8.036], [9.185, 4.072, 5.776], [4.443, 7.149, 10.436], [3.987, 0.639, 9.242], [0.272, 1.27, 11.195], [7.441, 7.129, 9.518], [2.905, 9.26, 7.768], [4.171, 8.581, 9.796], [7.452, 3.081, 10.587], [3.192, 9.748, 9.272], [1.441, 1.63, 7.472], [7.373, 2.01, 5.955], [2.531, 6.176, 7.486], [7.741, 3.559, 6.407], [5.068, 5.57, 7.766], [2.299, 7.861, 5.545], [6.284, 1.317, 8.227], [5.244, 1.609, 9.46], [1.641, 2.939, 9.802], [10.306, 9.283, 11.604], [4.837, 3.094, 9.84], [7.981, 8.88, 12.828], [8.574, 0.166, 7.498], [8.435, 8.182, 14.238], [7.752, 3.458, 8.063], [7.233, 5.575, 15.436], [8.261, 3.991, 9.487], [7.448, 1.602, 11.309], [8.723, 9.26, 11.432], [7.122, 0.737, 6.97], [2.515, 6.272, 5.868], [0.587, 4.054, 7.491], [1.615, 6.117, 13.072], [5.885, 1.18, 11.012], [3.607, 5.87, 9.834], [2.121, 0.061, 5.567], [1.067, 1.28, 5.903], [3.232, 6.408, 13.079], [4.037, 5.784, 5.391], [10.129, 0.573, 5.568], [1.906, 9.917, 10.213], [3.575, 5.255, 8.32], [0.416, 9.106, 6.992], [6.028, 6.889, 10.274], [7.108, 8.424, 6.572], [3.023, 2.335, 12.69], [5.492, 5.781, 6.205], [1.964, 9.177, 6.442], [8.376, 8.086, 10.399], [7.862, 4.251, 14.657], [1.657, 3.068, 8.208], [7.347, 8.009, 8.131], [0.375, 2.825, 10.792], [5.51, 1.72, 16.513], [6.373, 9.893, 6.412], [5.644, 5.31, 15.751], [4.003, 7.286, 11.986], [1.027, 10.349, 11.516], [0.985, 2.749, 5.194], [1.237, 5.369, 5.32], [8.089, 5.614, 9.478], [6.233, 7.219, 5.939], [6.572, 4.59, 5.879], [0.334, 4.105, 5.891], [9.946, 7.662, 14.17], [0.892, 6.99, 19.15], [2.709, 8.15, 20.99], [0.946, 3.217, 22.806], [4.458, 7.036, 21.277], [6.204, 5.63, 20.792], [2.838, 9.264, 18.103], [4.565, 6.296, 18.826], [7.962, 0.41, 22.742], [6.511, 5.436, 18.652], [4.454, 3.221, 22.804], [0.952, 0.408, 22.748], [4.452, 1.786, 21.279], [0.94, 2.073, 14.669], [0.958, 7.034, 21.284], [9.683, 2.807, 18.739], [7.95, 3.219, 22.802], [8.013, 1.748, 19.114], [3.337, 7.057, 14.547], [0.6, 4.466, 18.202], [1.677, 8.79, 15.686], [9.7, 4.369, 22.379], [1.046, 4.787, 15.241], [6.132, 1.478, 18.472], [2.696, 0.373, 20.794], [9.578, 6.0, 18.396], [5.887, 3.622, 18.078], [6.467, 0.059, 15.731], [2.7, 4.368, 22.379], [2.606, 5.609, 18.583], [6.202, 2.901, 20.984], [1.068, 6.865, 15.001], [4.45, 5.66, 22.745], [0.948, 1.783, 21.277], [4.464, 8.469, 22.806], [1.451, 3.218, 16.488], [0.999, 1.877, 19.186], [6.203, 4.37, 22.373], [7.958, 8.469, 22.803], [6.208, 8.153, 20.982], [4.763, 3.565, 16.216], [3.155, 4.014, 17.532], [9.701, 5.629, 20.798], [2.516, 0.68, 18.582], [8.241, 0.255, 10.941], [9.711, 9.622, 22.375], [9.712, 8.151, 20.99], [6.426, 10.166, 17.6], [8.428, 4.353, 18.857], [3.146, 3.216, 15.123], [0.963, 8.466, 22.811], [4.721, 9.92, 15.083], [1.853, 3.869, 13.493], [0.985, 8.49, 17.599], [7.953, 1.785, 21.273], [6.211, 9.618, 22.374], [7.931, 6.897, 19.185], [7.418, 6.928, 14.554], [6.205, 0.376, 20.792], [7.949, 5.662, 22.751], [7.958, 7.036, 21.278], [4.455, 0.41, 22.747], [2.699, 2.897, 20.994], [9.706, 0.376, 20.787], [2.694, 5.625, 20.796], [2.415, 1.349, 16.748], [10.278, 7.043, 16.769], [4.272, 1.506, 19.146], [2.383, 6.73, 16.998], [0.952, 5.658, 22.756], [2.709, 9.619, 22.379], [10.048, 2.416, 16.854], [9.7, 2.904, 20.985], [3.822, 8.271, 16.274], [3.728, 4.868, 12.933], [9.738, 3.475, 9.831], [8.206, 9.42, 15.304], [9.995, 0.63, 15.671], [4.777, 3.214, 11.999], [10.616, 10.204, 17.554], [7.814, 5.788, 16.931], [5.724, 2.852, 14.163], [2.886, 0.895, 14.374]]}, "notes_on_the_results": {"known_limit": "Where our DFT code holds a lanthanide's 4f shell in the core, it uses pslibrary's PAW files with an added f projector. That projector was set by agreement with VASP, so a repeat in VASP isn't wholly independent. "}, "run_times": ["melt and quench of 2 cells with the learned potential PET-MAD, 64 runs (154 atoms): 2,453 to 8,651 s each on 4 vCPUs (AMD EPYC, Intel Xeon).", "r²SCAN relaxation in our DFT code, 128 runs (154 atoms): 119 to 1,497 s each on 16 vCPUs (AMD EPYC, Intel Xeon).", "HSE06 single point in our DFT code, 4 runs (154 atoms): 420 to 805 s each on 16 vCPUs (AMD EPYC, Intel Xeon)."]}